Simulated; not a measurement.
{"formula": "MnAu4Zn3", "space_group": "P4/mmm", "property": "magnetic ground state among collinear orders", "method": {"name": "r²SCAN", "program": "dft", "known_error": "On metals of V to Ni other than oxides and halides in our tests, it told rightly whether a magnet has a net moment or is an antiferromagnet in 82 of 96, made strong magnets' net moments 14% too large on average, and gave moments to 13 of 22 that have no magnetic order. Its competing phases and elements may have used any of our builds. Put on one zero, their energies agreed within 0.13 meV per atom in nine of ten, but about one magnetic run in fifty ended in another state."}, "notes": ["The moments are spins alone, and a site's is that within a sphere whose radius is about 0.4 of its atom's shortest bond.", "A label such as Au1 counts that element's sites, in the structure's order.", "The values with spin–orbit coupling rest on a further run, with no atom moved and the spins started along c. All the others leave it out.", "Moments that are too large can reverse the polarisation's sign, as they do in iron.", "In our tests r²SCAN made most magnetic metals' net moments too large, a few by over half. A weak moment can be several times too large, and even a large one may not be real."], "caution": "Some of these results are doubtful; see the notes after them.", "structure": {"cell": {"a": 3.143, "c": 12.834}, "sites": [["Mn", "1a", 0, 0, 0], ["Au", "2h", 0.5, 0.5, 0.1303], ["Au", "2h", 0.5, 0.5, 0.3769], ["Zn", "1b", 0, 0, 0.5], ["Zn", "2g", 0, 0, 0.2527]], "relaxed_in": "r²SCAN", "starting_structure": "a calculated one from the Alexandria database"}, "values": {"magnetic_order": "ferromagnetic", "kind_of_order_is_decided_in_this_method": false, "net_moment_μB_per_formula_unit": 4.31, "magnetisation_T": 0.4, "site_moments_μB": {"Mn": 4.19, "Au1": 0.04}, "spin_polarisation_at_fermi_level_percent": -17, "with_spin_orbit": {"sizes_of_spin_moments_μB": {"Mn": 4.16}, "net_spin_moment_μB_per_formula_unit": 4.2}, "without_it_on_the_same_k_points": {"sizes_of_spin_moments_μB": {"Mn": 4.17}, "net_spin_moment_μB_per_formula_unit": 4.21}, "list_of_orders": [{"order": "spins opposed in none of the Mn–Mn pairs at 3.13 Å, none at 4.43 Å and all at 12.92 Å", "energy_meV_per_magnetic_atom": -13.7}, {"order": "parallel spins", "energy_meV_per_magnetic_atom": 0}, {"order": "spins opposed in all of the Mn–Mn pairs at 3.13 Å, none at 4.43 Å and none at 12.92 Å", "energy_meV_per_magnetic_atom": 34}, {"order": "spins opposed in half of the Mn–Mn pairs at 3.13 Å, all at 4.43 Å and all at 12.92 Å", "energy_meV_per_magnetic_atom": 38}]}, "ground_state": {"method": "r²SCAN", "program": "dft", "energy_above_hull_meV_per_atom": 11}, "notes_on_the_results": {"notes": ["By their coarse meshes of k-points, the list's energies can be several meV off.", "The polarisation is averaged over about 0.1 eV, and is negative since it favours the minority spin.", "The magnetic order is undecided, since the lowest states are too close to rank with confidence. One of them has opposed spins and no net moment, and the values are for another.", "This is the lowest state found from seven collinear starts. The list's distances and energies, per Mn, are from rougher runs with fewer k-points, on the structure relaxed from parallel spins. With the full k-points, and relaxed only where that promised a gain, the best other state lies 2.3 meV per Mn higher. The list leaves out further states, from +45 up."]}}